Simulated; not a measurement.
{"material": "Au(111) on MoB₂(01−12) (rhombohedral MoB₂ structure)", "family": "metal films on borides", "design": {"metal": "Au(111)", "substrate": "MoB2(01-12)"}, "interface": "Au(111) on MoB₂(01−12) (rhombohedral MoB₂ structure)", "metal_structure": "fcc", "model": "A clean film on a clean face, at 0 K. It is strained to a common cell with at least six of its atoms to a layer, and never to a smaller one or a multiple of that, even where the two lattices match, so it usually meets the face at many different sites. The work of adhesion is the work to part them, or twice the metal's surface energy if that is less. The contact angle follows from it by the Young–Dupré equation.", "method": "r²SCAN+rVV10 with PAW at 450 eV, in the DFT code. The learned potential PET-MAD searched for the face's reconstruction and the film's placing, and DFT relaxed the lowest that it found, with the ceramic's lower half held and the film's outer layers rigid. There is no dipole correction. Each material's crystal and surface energy, and an insulator's band edges, were calculated once beforehand, and aren't among this design's timed runs.", "check_against_measurements": {"summary": "The work of adhesion was compared with published wetting, mostly read at second hand (Samsonov 1973, Passerone 2006 and 2007, and others). Nearly all is of liquid drops, whose works were divided by 0.78, the median ratio of the liquids' measured tensions to the calculated surface energies. On 18 pairs, changes were 1.21 J/m² off, against 1.36 for predicting none. All 18 were calculated to wet fully, though 13 were measured at over 90°, perhaps on oxidised faces. Each value is then twice the metal's surface energy, whatever the substrate. With one disputed pair, Cu on TiB₂, the method is no better than predicting no change. The height is unchecked. Those pairs are all on TiB₂, ZrB₂ and HfB₂, so the other borides are unchecked, as are films of Sb, Bi and compounds.", "properties": {"work of adhesion": {"bar": "missed, with an error in a change of 1.21 J/m² where at most 0.45 was allowed, and 55% of signs right where 80% were needed", "least_change_taken_as_resolved": "1.3 J/m²"}}}, "caution": "Some of these results are doubtful; see the notes after them.", "work_of_adhesion_J_per_m2": 2.45, "work_to_part_J_per_m2": 2.85, "work_to_part_before_sides_relax_J_per_m2": 3.56, "work_to_part_by_PET_MAD_J_per_m2": 2.02, "given_back_as_sides_relax_J_per_m2": {"film": 0.54, "ceramic": 0.16}, "contact_angle_degrees": 0, "metal_surface_energy_J_per_m2": 1.22, "ceramic_surface_energy_mean_of_both_faces_J_per_m2": 3.27, "first_layer_above_highest_ceramic_atom_angstrom": 1.7, "first_layer_to_nearest_ceramic_atom": {"Au–Mo": {"least_angstrom": 2.78, "mean_angstrom": 2.97, "film_atoms": 12, "film_atoms_near_the_least": 10, "near_means_within_angstrom": 0.35}, "Au–B": {"least_angstrom": 2.15, "mean_angstrom": 2.57, "film_atoms": 12, "film_atoms_near_the_least": 8, "near_means_within_angstrom": 0.35}}, "in_the_top_angstrom_of_a_cell_of_the_bare_face": "1 Mo and 4 B", "area_angstrom2": 86.2, "film_principal_strains": [0.0379, -0.0489], "angle_as_laid_between_film_shortest_in_plane_bond_and_face_shortest_repeat_degrees": 25.5, "k_mesh": [4, 3, 1], "crystals": ["MoB₂ is indexed in R-3m, with a = 3.010 Å, c = 20.848 Å, as DFT relaxed it. It started from the Materials Project's entry mp-2331, which PET-MAD relaxed first."], "structure_relaxed_by_PET_MAD": {"cell_angstrom": [[3.01, 7.163, 0.0], [-9.029, 7.163, 0.0], [0.0, 0.0, 29.398]], "elements": ["Mo", "Mo", "Mo", "Mo", "B", "B", "B", "B", "B", "B", "B", "B", "B", "B", "B", "B", "B", "B", "B", "B", "Mo", "Mo", "Mo", "Mo", "Mo", "Mo", "Mo", "Mo", "B", "B", "B", "B", "B", "B", "B", "B", "B", "B", "B", "B", "B", "B", "B", "B", "Mo", "Mo", "Mo", "Mo", "Mo", "Mo", "Mo", "Mo", "B", "B", "B", "B", "B", "B", "B", "B", "B", "B", "B", "B", "B", "B", "B", "B", "Mo", "Mo", "Mo", "Mo", "Mo", "Mo", "Mo", "Mo", "B", "B", "B", "B", "B", "B", "B", "B", "B", "B", "B", "B", "B", "B", "B", "B", "Mo", "Mo", "Mo", "Mo", "Au", "Au", "Au", "Au", "Au", "Au", "Au", "Au", "Au", "Au", "Au", "Au", "Au", "Au", "Au", "Au", "Au", "Au", "Au", "Au", "Au", "Au", "Au", "Au", "Au", "Au", "Au", "Au", "Au", "Au", "Au", "Au", "Au", "Au", "Au", "Au", "Au", "Au", "Au", "Au", "Au", "Au", "Au", "Au", "Au", "Au", "Au", "Au"], "positions_angstrom": [[-7.524, 6.334, 5.5], [-4.514, 6.334, 5.5], [1.505, 6.334, 5.5], [-1.504, 6.334, 5.5], [-6.019, 7.989, 5.688], [-3.009, 7.989, 5.688], [0.0, 0.826, 5.688], [0.0, 7.989, 5.688], [-4.514, 11.374, 6.178], [-4.514, 4.21, 6.178], [1.506, 4.21, 6.178], [-1.504, 4.21, 6.178], [-6.018, 12.111, 6.463], [-6.018, 4.948, 6.463], [0.001, 4.948, 6.463], [-3.009, 4.948, 6.463], [-4.514, 8.362, 6.361], [-1.505, 8.362, 6.361], [-7.524, 8.362, 6.361], [-1.505, 1.199, 6.361], [-6.019, 9.948, 7.095], [-3.009, 9.948, 7.095], [0.0, 2.784, 7.095], [-3.009, 2.784, 7.095], [-6.019, 14.077, 7.822], [-6.019, 6.914, 7.822], [0.0, 6.914, 7.822], [-3.009, 6.914, 7.822], [-4.514, 8.596, 8.251], [-1.505, 8.596, 8.251], [-7.524, 8.596, 8.251], [-1.505, 1.432, 8.251], [-6.019, 11.944, 8.394], [-6.019, 4.78, 8.394], [0.0, 4.78, 8.394], [-3.009, 4.78, 8.394], [-4.514, 12.741, 9.05], [-4.514, 5.577, 9.05], [1.505, 5.577, 9.05], [-1.505, 5.577, 9.05], [-6.019, 8.854, 9.107], [-3.009, 8.854, 9.107], [0.0, 1.691, 9.107], [0.0, 8.854, 9.107], [-4.514, 10.588, 9.582], [-1.505, 10.588, 9.582], [-7.524, 10.588, 9.582], [-1.505, 3.424, 9.582], [-4.515, 7.556, 10.382], [-1.504, 7.556, 10.381], [-7.524, 7.555, 10.382], [1.506, 7.555, 10.38], [-6.02, 9.256, 10.842], [-3.01, 9.257, 10.841], [-0.0, 2.09, 10.842], [-0.001, 9.256, 10.839], [-4.514, 12.548, 10.885], [-4.516, 5.385, 10.884], [1.506, 5.385, 10.882], [-1.505, 5.385, 10.882], [-6.019, 13.367, 11.55], [-6.02, 6.203, 11.554], [0.0, 6.204, 11.546], [-3.011, 6.206, 11.547], [-4.514, 9.528, 11.693], [-1.507, 9.527, 11.693], [-7.525, 9.524, 11.692], [-1.505, 2.361, 11.69], [-6.019, 11.224, 12.118], [-3.008, 11.223, 12.122], [-0.002, 4.059, 12.113], [-3.01, 4.06, 12.115], [-6.015, 8.193, 12.917], [-3.01, 8.196, 12.91], [0.002, 1.028, 12.928], [0.001, 8.194, 12.908], [-4.512, 9.888, 13.469], [-1.509, 9.881, 13.473], [-7.526, 9.878, 13.464], [-1.509, 2.712, 13.464], [-6.022, 13.147, 13.375], [-6.022, 5.989, 13.385], [0.001, 5.987, 13.37], [-3.012, 5.985, 13.37], [-7.53, 6.759, 13.876], [-4.514, 6.755, 13.87], [1.504, 6.761, 13.873], [-1.506, 6.754, 13.86], [-6.023, 10.144, 14.259], [-3.014, 10.149, 14.294], [-0.003, 2.977, 14.264], [-3.01, 2.978, 14.275], [-4.523, 11.868, 14.583], [-4.506, 4.696, 14.576], [1.501, 4.699, 14.562], [-1.509, 4.696, 14.546], [-3.008, 10.339, 16.59], [1.521, 15.268, 15.527], [0.067, 13.076, 16.708], [-2.895, 13.087, 16.698], [-3.036, 17.325, 16.499], [-1.428, 15.199, 15.575], [-7.498, 15.135, 15.652], [-3.075, 20.039, 16.743], [-4.606, 15.08, 15.677], [-9.018, 17.48, 16.565], [-6.099, 20.256, 16.668], [-6.033, 17.489, 16.507], [-1.202, 13.375, 19.149], [-1.337, 10.221, 19.057], [1.409, 14.5, 18.903], [-3.423, 15.226, 18.451], [-3.618, 12.023, 19.14], [-0.885, 16.237, 18.932], [-5.674, 16.867, 19.12], [-5.79, 13.984, 19.189], [-3.121, 18.059, 19.145], [-7.881, 18.688, 19.021], [-8.079, 15.59, 18.477], [-5.304, 19.877, 19.211], [-0.236, 14.721, 21.53], [-0.486, 11.736, 21.53], [-0.737, 8.752, 21.53], [-2.493, 16.512, 21.53], [-2.744, 13.527, 21.53], [-2.994, 10.542, 21.53], [-4.75, 18.303, 21.53], [-5.001, 15.318, 21.53], [-5.252, 12.333, 21.53], [-7.007, 20.094, 21.53], [-7.258, 17.109, 21.53], [-7.509, 14.124, 21.53], [-2.075, 11.935, 23.898], [0.684, 16.114, 23.898], [0.433, 13.129, 23.898], [-4.332, 13.726, 23.898], [-1.573, 17.905, 23.898], [-1.824, 14.92, 23.898], [-6.589, 15.517, 23.898], [-3.83, 19.696, 23.898], [-4.081, 16.711, 23.898], [-8.846, 17.308, 23.898], [-6.088, 21.486, 23.898], [-6.338, 18.502, 23.898]]}, "structure_relaxed_by_DFT": {"cell_angstrom": [[3.01, 7.163, 0.0], [-9.029, 7.163, 0.0], [0.0, 0.0, 29.398]], "elements": ["Mo", "Mo", "Mo", "Mo", "B", "B", "B", "B", "B", "B", "B", "B", "B", "B", "B", "B", "B", "B", "B", "B", "Mo", "Mo", "Mo", "Mo", "Mo", "Mo", "Mo", "Mo", "B", "B", "B", "B", "B", "B", "B", "B", "B", "B", "B", "B", "B", "B", "B", "B", "Mo", "Mo", "Mo", "Mo", "Mo", "Mo", "Mo", "Mo", "B", "B", "B", "B", "B", "B", "B", "B", "B", "B", "B", "B", "B", "B", "B", "B", "Mo", "Mo", "Mo", "Mo", "Mo", "Mo", "Mo", "Mo", "B", "B", "B", "B", "B", "B", "B", "B", "B", "B", "B", "B", "B", "B", "B", "B", "Mo", "Mo", "Mo", "Mo", "Au", "Au", "Au", "Au", "Au", "Au", "Au", "Au", "Au", "Au", "Au", "Au", "Au", "Au", "Au", "Au", "Au", "Au", "Au", "Au", "Au", "Au", "Au", "Au", "Au", "Au", "Au", "Au", "Au", "Au", "Au", "Au", "Au", "Au", "Au", "Au", "Au", "Au", "Au", "Au", "Au", "Au", "Au", "Au", "Au", "Au", "Au", "Au"], "positions_angstrom": [[-7.524, 6.334, 5.5], [-4.514, 6.334, 5.5], [1.505, 6.334, 5.5], [-1.504, 6.334, 5.5], [-6.019, 7.989, 5.688], [-3.009, 7.989, 5.688], [0.0, 0.826, 5.688], [0.0, 7.989, 5.688], [-4.514, 11.374, 6.178], [-4.514, 4.21, 6.178], [1.506, 4.21, 6.178], [-1.504, 4.21, 6.178], [-6.018, 12.111, 6.463], [-6.018, 4.948, 6.463], [0.001, 4.948, 6.463], [-3.009, 4.948, 6.463], [-4.514, 8.362, 6.361], [-1.505, 8.362, 6.361], [-7.524, 8.362, 6.361], [-1.505, 1.199, 6.361], [-6.019, 9.948, 7.095], [-3.009, 9.948, 7.095], [0.0, 2.784, 7.095], [-3.009, 2.784, 7.095], [-6.019, 14.077, 7.822], [-6.019, 6.914, 7.822], [0.0, 6.914, 7.822], [-3.009, 6.914, 7.822], [-4.514, 8.596, 8.251], [-1.505, 8.596, 8.251], [-7.524, 8.596, 8.251], [-1.505, 1.432, 8.251], [-6.019, 11.944, 8.394], [-6.019, 4.78, 8.394], [0.0, 4.78, 8.394], [-3.009, 4.78, 8.394], [-4.514, 12.741, 9.05], [-4.514, 5.577, 9.05], [1.505, 5.577, 9.05], [-1.505, 5.577, 9.05], [-6.019, 8.854, 9.107], [-3.009, 8.854, 9.107], [0.0, 1.691, 9.107], [0.0, 8.854, 9.107], [-4.514, 10.588, 9.582], [-1.505, 10.588, 9.582], [-7.524, 10.588, 9.582], [-1.505, 3.424, 9.582], [-4.516, 7.554, 10.395], [-1.506, 7.552, 10.392], [-7.525, 7.552, 10.397], [1.506, 7.55, 10.394], [-6.018, 9.268, 10.826], [-3.01, 9.272, 10.826], [-0.0, 2.101, 10.825], [-0.003, 9.265, 10.825], [-4.514, 12.551, 10.879], [-4.52, 5.389, 10.876], [1.505, 5.386, 10.874], [-1.508, 5.387, 10.871], [-6.018, 13.35, 11.546], [-6.022, 6.189, 11.552], [-0.0, 6.186, 11.537], [-3.012, 6.188, 11.537], [-4.513, 9.546, 11.682], [-1.508, 9.54, 11.682], [-7.525, 9.536, 11.676], [-1.507, 2.368, 11.676], [-6.02, 11.232, 12.122], [-3.01, 11.232, 12.129], [-0.006, 4.064, 12.106], [-3.012, 4.066, 12.112], [-6.016, 8.193, 12.877], [-3.013, 8.196, 12.878], [-0.0, 1.028, 12.901], [-0.002, 8.189, 12.878], [-4.515, 9.892, 13.454], [-1.512, 9.878, 13.458], [-7.524, 9.874, 13.437], [-1.513, 2.7, 13.442], [-6.024, 13.145, 13.386], [-6.032, 5.987, 13.4], [0.002, 5.976, 13.371], [-3.011, 5.979, 13.37], [-7.53, 6.76, 13.9], [-4.516, 6.738, 13.857], [1.499, 6.753, 13.881], [-1.505, 6.738, 13.854], [-6.028, 10.136, 14.242], [-3.018, 10.16, 14.288], [-0.001, 2.974, 14.232], [-3.009, 2.956, 14.269], [-4.545, 11.846, 14.599], [-4.487, 4.663, 14.559], [1.502, 4.668, 14.55], [-1.524, 4.653, 14.522], [-3.007, 10.327, 16.57], [1.553, 15.244, 15.554], [0.075, 13.073, 16.701], [-2.783, 13.113, 16.682], [-3.073, 17.159, 16.442], [-1.367, 15.191, 15.571], [-7.527, 15.018, 15.766], [-3.199, 19.86, 16.841], [-4.727, 14.883, 15.856], [-9.002, 17.434, 16.542], [-6.191, 20.178, 16.641], [-6.038, 17.378, 16.441], [-1.205, 13.349, 19.092], [-1.355, 10.254, 18.982], [1.414, 14.507, 18.859], [-3.398, 15.208, 18.486], [-3.663, 12.027, 19.021], [-0.866, 16.215, 18.878], [-5.665, 16.88, 19.038], [-5.775, 14.023, 19.112], [-3.123, 18.028, 19.05], [-7.856, 18.692, 18.928], [-8.102, 15.642, 18.562], [-5.268, 19.895, 19.118], [-0.224, 14.738, 21.372], [-0.475, 11.753, 21.372], [-0.725, 8.768, 21.372], [-2.481, 16.528, 21.372], [-2.732, 13.544, 21.372], [-2.983, 10.559, 21.372], [-4.738, 18.319, 21.372], [-4.989, 15.334, 21.372], [-5.24, 12.35, 21.372], [-6.995, 20.11, 21.372], [-7.246, 17.125, 21.372], [-7.497, 14.141, 21.372], [-2.063, 11.952, 23.739], [0.696, 16.131, 23.739], [0.445, 13.146, 23.739], [-4.32, 13.743, 23.739], [-1.561, 17.921, 23.739], [-1.812, 14.937, 23.739], [-6.577, 15.534, 23.739], [-3.819, 19.712, 23.739], [-4.069, 16.727, 23.739], [-8.835, 17.324, 23.739], [-6.076, 21.503, 23.739], [-6.327, 18.518, 23.739]]}, "work_of_adhesion_is_capped": "The calculated work to part is larger than the metal's own work of cohesion, so the work of adhesion is the latter. The work to part is the interface's, and a margin of under about 0.1 J/m² doesn't settle which would break first.", "notes_on_the_results": {"warnings": ["The first layer's atoms have moved sideways against one another by 1.1 Å in rms, so that layer has turned or rearranged under the rest of the film, and the results are for that structure. In PET-MAD this placing takes 2.02 J/m² to part, against a median of 1.97 for all 16.", "Relaxed from where they part, the two sides would give 3.11 J/m². The work to part is less, since a side lies lower when it's relaxed as it was first made.", "In every placing that PET-MAD tried, some atom left its layer, so this interface is not abrupt."]}, "run_times": ["search of a film's placings with PET-MAD (144 atoms): 133 s on 16 vCPUs (Intel Xeon).", "r²SCAN+rVV10 relaxation of a slab, 5 runs (48 to 144 atoms): 68 to 2,335 s each on 16 vCPUs (AMD EPYC, Intel Xeon)."]}